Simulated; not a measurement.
{"formula": "DyNiB4", "space_group": "I4/mmm", "property": "Raman spectrum", "method": {"name": "harmonic modes at Γ, from force constants by perturbation theory in r²SCAN", "program": "Our DFT code, with our own scripts for the modes and their symmetries", "known_error": "In our tests on 8 metals, half of 23 measured Raman lines were met within 2.1%, but three were 13 to 15% off."}, "notes": ["Only a few kinds of bond are examined in naming a mode's motion, so it may also stretch others.", "The lines' areas aren't calculated.", "The k-points can move a metal's low modes far: in our tests a denser mesh raised one by half in one metal, and made a large imaginary one real in another.", "Our tests of these vibrations against measurement had no crystal with a partly filled 4f shell in the core.", "The remaining notes are on the crystal's structure and ground state.", "Dy is calculated as trivalent, with its 4f electrons held in the core, so their moment and levels are left out. Its PAW file is pslibrary's, regenerated with an added f projector that was set by agreement with VASP."], "caution": "Some of these results are doubtful; see the notes after them.", "structure": {"cell": {"a": 7.5, "c": 8.493}, "sites": [["Dy", "4d", 0, 0.5, 0.25], ["Dy", "4e", 0, 0, 0.296], ["Ni", "8i", 0.2275, 0, 0], ["B", "16l", 0.2237, 0.3882, 0], ["B", "16m", 0.2329, 0.2329, 0.1525]], "relaxed_in": "r²SCAN", "starting_structure": "a calculated one from the Materials Project"}, "values": {"lines_allowed_by_symmetry": 24, "strongest_line_cm-1": null, "strongest_line_percent_of_area": null, "strongest_line_efficiency_1e-9_per_cm_per_sr": null, "total_efficiency_1e-9_per_cm_per_sr": null, "lines": [{"frequency_cm-1": 110, "symmetry": "Eg", "kinetic_energy_and_motion": "Dy 99%"}, {"frequency_cm-1": 113, "symmetry": "B1g", "kinetic_energy_and_motion": "Dy 97%"}, {"frequency_cm-1": 126, "symmetry": "Eg", "kinetic_energy_and_motion": "Dy 96%"}, {"frequency_cm-1": 127, "symmetry": "A1g", "kinetic_energy_and_motion": "Dy 100%"}, {"frequency_cm-1": 172, "symmetry": "B1g", "kinetic_energy_and_motion": "Ni 87%"}, {"frequency_cm-1": 199, "symmetry": "Eg", "kinetic_energy_and_motion": "Ni 95%"}, {"frequency_cm-1": 264, "symmetry": "B2g", "kinetic_energy_and_motion": "Ni 77%, B 23%"}, {"frequency_cm-1": 273, "symmetry": "A1g", "kinetic_energy_and_motion": "Ni 97%"}, {"frequency_cm-1": 406, "symmetry": "B1g", "kinetic_energy_and_motion": "B 89%"}, {"frequency_cm-1": 483, "symmetry": "Eg", "kinetic_energy_and_motion": "B 100%"}, {"frequency_cm-1": 492, "symmetry": "B2g", "kinetic_energy_and_motion": "B 80%, Ni 20%"}, {"frequency_cm-1": 557, "symmetry": "Eg", "kinetic_energy_and_motion": "B 100%"}, {"frequency_cm-1": 576, "symmetry": "B1g", "kinetic_energy_and_motion": "B 100%"}, {"frequency_cm-1": 578, "symmetry": "B2g", "kinetic_energy_and_motion": "B 97%"}, {"frequency_cm-1": 580, "symmetry": "A1g", "kinetic_energy_and_motion": "B 100%"}, {"frequency_cm-1": 612, "symmetry": "A1g", "kinetic_energy_and_motion": "B 98%"}, {"frequency_cm-1": 615, "symmetry": "Eg", "kinetic_energy_and_motion": "B 100%"}, {"frequency_cm-1": 655, "symmetry": "Eg", "kinetic_energy_and_motion": "B 100%; stretches B–B"}, {"frequency_cm-1": 789, "symmetry": "B2g", "kinetic_energy_and_motion": "B 100%; stretches B–B"}, {"frequency_cm-1": 930, "symmetry": "A1g", "kinetic_energy_and_motion": "B 100%; stretches B–B"}, {"frequency_cm-1": 985, "symmetry": "Eg", "kinetic_energy_and_motion": "B 100%; stretches B–B"}, {"frequency_cm-1": 986, "symmetry": "B1g", "kinetic_energy_and_motion": "B 100%; stretches B–B"}, {"frequency_cm-1": 1025, "symmetry": "B2g", "kinetic_energy_and_motion": "B 100%; stretches B–B"}, {"frequency_cm-1": 1141, "symmetry": "A1g", "kinetic_energy_and_motion": "B 100%; stretches B–B"}], "optical_modes_by_where_symmetry_allows_them": {"Raman": "6A1g + 5B1g + 5B2g + 8Eg", "infrared": "5A2u + 10Eu", "neither Raman nor infrared": "2A1u + 4A2g + 3B1u + 3B2u"}}, "ground_state": {"method": "r²SCAN", "program": "our DFT code", "energy_above_hull_meV_per_atom": 0, "magnetic_order_without_4f_moments": "none"}, "notes_on_the_results": {"notes": ["In r²SCAN the crystal has no gap, so any laser would be in resonance.", "A separate calculation of its harmonic spectrum, by frozen waves, found no imaginary mode at its own wavevectors."]}, "run_times": {"this_property": ["Our DFT code, r²SCAN DFPT Γ-point phonons with their ground state (24 atoms, 384 k-points): 33 min on 16 vCPUs (Intel Xeon)."]}}